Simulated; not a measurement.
{"material": "β-Al₀.₅In₀.₂₅Ga₁.₂₅O₃/β-Al₀.₅Ga₁.₅O₃ on β-Ga₂O₃(001)", "family": "junctions of β-Ga₂O₃'s alloys", "design": {"substrate": "beta-Ga2O3", "face": "001", "first": "beta-Al0.5In0.25Ga1.25O3", "second": "beta-Al0.5Ga1.5O3"}, "junction": "β-Al₀.₅In₀.₂₅Ga₁.₂₅O₃/β-Al₀.₅Ga₁.₅O₃ on β-Ga₂O₃(001)", "structure": "β-gallia", "substrate": "β-Ga₂O₃", "face": "(001)", "method": {"program": "dft", "version": "0.2.0 for most permittivities and relaxations of superlattices", "settings": "PAW at 520 eV. Each layer is relaxed in r²SCAN as a strained bulk crystal. Its band edges are those of a dielectric-dependent hybrid, which is PBE0 with its share of exact exchange set once to the inverse of the layer's electronic permittivity in r²SCAN. r²SCAN adds the shifts from a finer k-mesh and from spin–orbit coupling. The potentials at the atoms of an r²SCAN superlattice line up the two layers, whose middles are held while the interfaces relax, and the barriers are the mean of its two interfaces'."}, "check_against_measurements": {"summary": "The barrier for electrons was compared with 10 measured junctions of β-(Al,Ga)₂O₃ on β-Ga₂O₃ (Bhuiyan et al., 2020, 2021 and 2023; Wakabayashi et al., 2018), each a valence offset from photoemission plus measured gaps, with up to 52% Al, which was rounded to eighths. Its mean error was 0.07 eV in a value and 0.12 eV in a change between two junctions, but nine of the ten come from one laboratory and are uncertain by 0.15 to 0.2 eV, and four are on (100), which isn't offered here since its calculated value depends by up to 0.2 eV on where the alloy's cell is cut. The barrier for holes, on which the type of alignment rests, failed its check, and the face's effect, alloys with In or more Al, other substrates and the gaps are unchecked.", "properties": {"barrier for electrons": {"bar": "met", "least_change_taken_as_resolved": "0.2 eV"}}, "failed": {"barrier for holes": "an error in a change of 0.133 eV, against a bar of 0.06 and 0.125 for predicting no change"}}, "warnings": "An alloy is one small ordered cell, the interfaces are undoped, and the atoms don't vibrate. Whether a layer could be grown, or would relax its strain, separate or take another structure, is untested.", "definitions": "The barrier for electrons is the second layer's conduction edge less the first's, and that for holes is the first's valence edge less the second's. Of the four methods, the last is the result, and the only one that the check against measurements speaks of. The substrate only sets the lattice in the plane. Strain is positive under tension, against a lattice that in an alloy is interpolated linearly between calculated ones.", "barriers_from_the_first_layer_into_the_second_eV": {"r²SCAN": {"electrons": 0.174, "holes": 0.006}, "HSE06": {"electrons": 0.193, "holes": 0.012}, "dielectric-dependent hybrid": {"electrons": 0.204, "holes": 0.028}, "that hybrid with spin–orbit coupling": {"electrons": 0.204, "holes": 0.028}}, "calculated_alignment": "between straddling and staggered, as one barrier is under 0.1 eV", "layers": [{"material": "β-Al₀.₅In₀.₂₅Ga₁.₂₅O₃", "is_an_ordered_model_of_an_alloy": true, "strains_along_the_cell_vectors_in_the_plane_percent": [-0.57, -0.49], "principal_strains_in_the_plane_percent": [-0.57, -0.49], "strain_along_the_growth_percent": 0.54, "mean_bonds_A": {"In–O": 2.132, "Al–O": 1.954, "Ga–O": 1.995, "Ga–O in tetrahedra": 1.845}, "electronic_permittivity_r2scan": 3.6, "share_of_exact_exchange": 0.278, "orbitals_of_the_edges_r2scan": {"valence": {"O 2p": 0.982, "Ga 3d": 0.009}, "conduction": {"O 2s": 0.294, "O 2p": 0.065, "In 5s": 0.137, "Al 3s": 0.076, "Ga 4s": 0.414, "Ga 4p": 0.009}}, "gap_eV": {"r²SCAN": 3.051, "HSE06": 4.152, "dielectric-dependent hybrid": 5.158, "that hybrid with spin–orbit coupling": 5.159}, "structure_before_relaxing_A": {"symbols": ["O", "O", "O", "O", "O", "O", "O", "O", "O", "O", "O", "O", "In", "Al", "Ga", "Al", "Ga", "Ga", "Ga", "Ga"], "cell": [[12.254, 0.0, 0.0], [0.0, 3.039, 0.0], [-1.350097, 0.0, 5.674144]], "positions": [[1.873399, 0.0, 0.624156], [8.000399, 1.5195, 0.624156], [5.731009, 0.0, 1.458255], [11.858009, 1.5195, 1.458255], [9.544065, 0.0, 2.479601], [3.417065, 1.5195, 2.479601], [1.359837, 0.0, 3.194543], [7.486837, 1.5195, 3.194543], [5.172894, 0.0, 4.215889], [-0.954106, 1.5195, 4.215889], [9.030503, 0.0, 5.049988], [2.903503, 1.5195, 5.049988], [7.663709, 0.0, 1.781681], [1.536709, 1.5195, 1.781681], [3.240193, 0.0, 3.892463], [9.367193, 1.5195, 3.892463], [10.87437, 0.0, 1.163199], [4.74737, 1.5195, 1.163199], [0.029533, 0.0, 4.510944], [6.156533, 1.5195, 4.510944]]}, "structure_after_relaxing_A": {"symbols": ["O", "O", "O", "O", "O", "O", "O", "O", "O", "O", "O", "O", "In", "Al", "Ga", "Al", "Ga", "Ga", "Ga", "Ga"], "cell": [[12.254, 0.0, 0.0], [0.0, 3.039, 0.0], [-1.357495, 0.0, 5.686723]], "positions": [[1.833737, -0.0, 0.675448], [8.086877, 1.5195, 0.486516], [5.567085, -0.0, 1.373187], [11.932303, 1.5195, 1.487294], [9.687094, 0.0, 2.614732], [3.297608, 1.5195, 2.429981], [1.309746, -0.0, 3.155807], [7.592457, 1.5195, 3.369727], [5.117476, -0.0, 4.146553], [-0.941034, 1.5195, 4.277917], [9.189158, 0.0, 5.091398], [2.829021, 1.5195, 4.983509], [7.647793, 0.0, 1.826284], [1.483876, 1.5195, 1.797271], [3.184284, -0.0, 3.826205], [9.480741, 1.5195, 3.991919], [10.934995, -0.0, 1.208879], [4.576566, 1.5195, 1.082319], [0.049668, -0.0, 4.56058], [6.105603, 1.5195, 4.481702]]}}, {"material": "β-Al₀.₅Ga₁.₅O₃", "is_an_ordered_model_of_an_alloy": true, "strains_along_the_cell_vectors_in_the_plane_percent": [0.92, 1.06], "principal_strains_in_the_plane_percent": [0.92, 1.06], "strain_along_the_growth_percent": -0.59, "mean_bonds_A": {"Al–O": 1.951, "Ga–O": 1.999, "Ga–O in tetrahedra": 1.849}, "electronic_permittivity_r2scan": 3.57, "share_of_exact_exchange": 0.28, "orbitals_of_the_edges_r2scan": {"valence": {"O 2p": 0.985, "Ga 3d": 0.01}, "conduction": {"O 2s": 0.305, "O 2p": 0.045, "Al 3s": 0.077, "Ga 4s": 0.563, "Ga 4p": 0.009}}, "gap_eV": {"r²SCAN": 3.231, "HSE06": 4.358, "dielectric-dependent hybrid": 5.39, "that hybrid with spin–orbit coupling": 5.391}, "structure_before_relaxing_A": {"symbols": ["O", "O", "O", "O", "O", "O", "O", "O", "O", "O", "O", "O", "Al", "Ga", "Al", "Ga", "Ga", "Ga", "Ga", "Ga"], "cell": [[12.254, 0.0, 0.0], [0.0, 3.039, 0.0], [-1.37286, 0.0, 5.559952]], "positions": [[1.870895, 0.0, 0.611595], [7.997895, 1.5195, 0.611595], [5.725159, 0.0, 1.428908], [11.852159, 1.5195, 1.428908], [9.534118, 0.0, 2.429699], [3.407118, 1.5195, 2.429699], [1.347022, 0.0, 3.130253], [7.474022, 1.5195, 3.130253], [5.155981, 0.0, 4.131044], [-0.971019, 1.5195, 4.131044], [9.010245, 0.0, 4.948357], [2.883245, 1.5195, 4.948357], [7.656562, 0.0, 1.745825], [1.529562, 1.5195, 1.745825], [3.224578, 0.0, 3.814127], [9.351578, 1.5195, 3.814127], [10.869704, 0.0, 1.13979], [4.742704, 1.5195, 1.13979], [0.011436, 0.0, 4.420162], [6.138436, 1.5195, 4.420162]]}, "structure_after_relaxing_A": {"symbols": ["O", "O", "O", "O", "O", "O", "O", "O", "O", "O", "O", "O", "Al", "Ga", "Al", "Ga", "Ga", "Ga", "Ga", "Ga"], "cell": [[12.254, 0.0, 0.0], [0.0, 3.039, 0.0], [-1.407166, 0.0, 5.559768]], "positions": [[1.867598, 0.0, 0.611513], [7.915842, 1.5195, 0.636175], [5.770689, 0.0, 1.440242], [11.859585, 1.5195, 1.445513], [9.446113, -0.0, 2.381361], [3.41795, 1.5195, 2.460715], [1.400721, 0.0, 3.178407], [7.428883, 1.5195, 3.099052], [5.076145, -0.0, 4.119525], [-1.012752, 1.5195, 4.114254], [8.979236, -0.0, 4.948254], [2.930992, 1.5195, 4.923593], [7.609918, -0.0, 1.73803], [1.535847, 1.5195, 1.765128], [3.236915, 0.0, 3.821738], [9.310986, 1.5195, 3.79464], [10.857076, 0.0, 1.156322], [4.765318, 1.5195, 1.150138], [-0.010243, 0.0, 4.403445], [6.081516, 1.5195, 4.40963]]}}], "superlattice": {"thicknesses_A": {"β-Al₀.₅Ga₁.₅O₃": 13.9, "β-Al₀.₅In₀.₂₅Ga₁.₂₅O₃": 14.2}, "atoms_held": [1, 4, 7, 10, 13, 16, 19, 21, 23, 25, 26, 28, 31, 34, 37, 39, 41, 44, 46, 48, 51, 53, 54, 56, 58, 60, 63, 66, 69, 72, 75, 78, 80, 82, 85, 88, 91, 93, 95, 98], "structure_before_relaxing_A": {"symbols": ["O", "O", "O", "O", "O", "O", "O", "O", "O", "O", "O", "O", "O", "O", "O", "O", "O", "O", "O", "O", "O", "O", "O", "O", "O", "O", "O", "O", "O", "O", "Al", "Al", "Al", "Ga", "Ga", "Ga", "Al", "Al", "Ga", "Ga", "Ga", "Ga", "Ga", "Ga", "Ga", "Ga", "Ga", "Ga", "Ga", "Ga", "O", "O", "O", "O", "O", "O", "O", "O", "O", "O", "O", "O", "O", "O", "O", "O", "O", "O", "O", "O", "O", "O", "O", "O", "O", "O", "O", "O", "O", "O", "In", "In", "Al", "Al", "Ga", "Ga", "Ga", "Al", "Al", "Al", "Ga", "Ga", "Ga", "Ga", "Ga", "Ga", "Ga", "Ga", "Ga", "Ga"], "cell": [[12.254, 0.0, 0.0], [0.0, 3.039, 0.0], [5.342348, 0.0, 28.116228]], "positions": [[1.867598, 0.0, 0.611513], [12.714432, 0.0, 6.171281], [11.307266, 0.0, 11.731049], [7.915842, 1.5195, 0.636175], [6.508676, 1.5195, 6.195943], [5.10151, 1.5195, 11.755711], [5.770689, 0.0, 1.440242], [4.363523, 0.0, 7.00001], [2.956357, 0.0, 12.559778], [11.859585, 1.5195, 1.445513], [10.452419, 1.5195, 7.005281], [9.045253, 1.5195, 12.565049], [9.446113, 0.0, 2.381361], [8.038947, 0.0, 7.941129], [6.631781, 0.0, 13.500897], [3.41795, 1.5195, 2.460715], [2.010784, 1.5195, 8.020483], [12.857618, 1.5195, 13.580251], [1.400721, 0.0, 3.178407], [12.247555, 0.0, 8.738175], [7.428883, 1.5195, 3.099052], [6.021717, 1.5195, 8.65882], [5.076145, 0.0, 4.119525], [3.668979, 0.0, 9.679293], [11.241248, 1.5195, 4.114254], [9.834082, 1.5195, 9.674022], [8.979236, 0.0, 4.948254], [7.57207, 0.0, 10.508022], [2.930992, 1.5195, 4.923593], [13.777826, 1.5195, 10.483361], [7.609918, 0.0, 1.73803], [6.202752, 0.0, 7.297798], [4.795586, 0.0, 12.857566], [1.535847, 1.5195, 1.765128], [12.382681, 1.5195, 7.324896], [10.975515, 1.5195, 12.884664], [3.236915, 0.0, 3.821738], [1.829749, 0.0, 9.381506], [9.310986, 1.5195, 3.79464], [7.90382, 1.5195, 9.354408], [10.857076, 0.0, 1.156322], [9.44991, 0.0, 6.71609], [8.042744, 0.0, 12.275858], [4.765318, 1.5195, 1.150138], [3.358152, 1.5195, 6.709906], [14.204986, 1.5195, 12.269674], [12.243757, 0.0, 4.403445], [10.836591, 0.0, 9.963213], [6.081516, 1.5195, 4.40963], [4.67435, 1.5195, 9.969398], [9.891074, 0.0, 17.41823], [8.533579, 0.0, 23.104953], [3.890214, 1.5195, 17.229298], [14.786719, 1.5195, 22.916021], [13.624422, 0.0, 18.115969], [12.266927, 0.0, 23.802692], [7.73564, 1.5195, 18.230076], [6.378145, 1.5195, 23.916799], [5.490431, 0.0, 19.357514], [16.386936, 0.0, 25.044237], [11.354945, 1.5195, 19.172763], [9.99745, 1.5195, 24.859486], [10.724578, 0.0, 14.211866], [9.367083, 0.0, 19.898589], [8.009588, 0.0, 25.585312], [4.753289, 1.5195, 14.425786], [15.649794, 1.5195, 20.112509], [14.292299, 1.5195, 25.799232], [14.532308, 0.0, 15.202612], [13.174813, 0.0, 20.889335], [11.817318, 0.0, 26.576058], [8.473798, 1.5195, 15.333976], [7.116303, 1.5195, 21.020699], [5.758808, 1.5195, 26.707422], [6.34999, 0.0, 16.147457], [4.992495, 0.0, 21.83418], [15.889, 0.0, 27.520903], [12.243853, 1.5195, 16.039568], [10.886358, 1.5195, 21.726291], [9.528863, 1.5195, 27.413014], [15.70513, 0.0, 18.569066], [14.347635, 0.0, 24.255789], [9.541213, 1.5195, 18.540053], [8.183718, 1.5195, 24.226776], [12.599116, 0.0, 14.882264], [11.241621, 0.0, 20.568987], [9.884126, 0.0, 26.25571], [6.641573, 1.5195, 15.047978], [5.284078, 1.5195, 20.734701], [16.180583, 1.5195, 26.421424], [6.738332, 0.0, 17.951661], [5.380837, 0.0, 23.638384], [12.633903, 1.5195, 17.825101], [11.276408, 1.5195, 23.511824], [9.4645, 0.0, 15.616639], [8.107005, 0.0, 21.303362], [6.74951, 0.0, 26.990085], [3.266435, 1.5195, 15.537761], [14.16294, 1.5195, 21.224484], [12.805445, 1.5195, 26.911207]]}, "structure_after_relaxing_A": {"symbols": ["O", "O", "O", "O", "O", "O", "O", "O", "O", "O", "O", "O", "O", "O", "O", "O", "O", "O", "O", "O", "O", "O", "O", "O", "O", "O", "O", "O", "O", "O", "Al", "Al", "Al", "Ga", "Ga", "Ga", "Al", "Al", "Ga", "Ga", "Ga", "Ga", "Ga", "Ga", "Ga", "Ga", "Ga", "Ga", "Ga", "Ga", "O", "O", "O", "O", "O", "O", "O", "O", "O", "O", "O", "O", "O", "O", "O", "O", "O", "O", "O", "O", "O", "O", "O", "O", "O", "O", "O", "O", "O", "O", "In", "In", "Al", "Al", "Ga", "Ga", "Ga", "Al", "Al", "Al", "Ga", "Ga", "Ga", "Ga", "Ga", "Ga", "Ga", "Ga", "Ga", "Ga"], "cell": [[12.254, 0.0, 0.0], [0.0, 3.039, 0.0], [5.342348, 0.0, 28.116228]], "positions": [[1.868254, 0.0, 0.58713], [12.714432, 0.0, 6.171281], [11.286402, -0.0, 11.734897], [7.911915, 1.5195, 0.653251], [6.508676, 1.5195, 6.195943], [5.143932, 1.5195, 11.77986], [5.769608, 0.0, 1.402778], [4.363523, 0.0, 7.00001], [3.007764, -0.0, 12.602755], [11.858215, 1.5195, 1.464946], [10.452419, 1.5195, 7.005281], [9.014667, 1.5195, 12.551308], [9.449265, 0.0, 2.374614], [8.038947, 0.0, 7.941129], [6.675136, -0.0, 13.600699], [3.414807, 1.5195, 2.452945], [2.010784, 1.5195, 8.020483], [12.856676, 1.5195, 13.531096], [1.400909, 0.0, 3.172778], [12.247555, 0.0, 8.738175], [7.426171, 1.5195, 3.098739], [6.021717, 1.5195, 8.65882], [5.077353, 0.0, 4.103878], [3.668979, 0.0, 9.679293], [11.240513, 1.5195, 4.122861], [9.834082, 1.5195, 9.674022], [8.979236, 0.0, 4.948254], [7.560985, -0.0, 10.512572], [2.930992, 1.5195, 4.923593], [13.798491, 1.5195, 10.491941], [7.609068, -0.0, 1.757463], [6.202752, 0.0, 7.297798], [4.869573, -0.0, 12.906547], [1.531146, 1.5195, 1.744474], [12.382681, 1.5195, 7.324896], [10.925477, 1.5195, 12.885883], [3.229403, -0.0, 3.819424], [1.829749, 0.0, 9.381506], [9.321445, 1.5195, 3.794469], [7.90382, 1.5195, 9.354408], [10.864887, 0.0, 1.137263], [9.44991, 0.0, 6.71609], [8.017214, -0.0, 12.295729], [4.752519, 1.5195, 1.143294], [3.358152, 1.5195, 6.709906], [14.250272, 1.5195, 12.271228], [12.243757, 0.0, 4.403445], [10.83224, -0.0, 9.968868], [6.081516, 1.5195, 4.40963], [4.684213, 1.5195, 9.988833], [9.864302, -0.0, 17.407819], [8.533579, 0.0, 23.104953], [3.933821, 1.5195, 17.227453], [14.786719, 1.5195, 22.916021], [13.624422, 0.0, 18.115969], [12.260721, 0.0, 23.790659], [7.73564, 1.5195, 18.230076], [6.384908, 1.5195, 23.936538], [5.490431, 0.0, 19.357514], [16.370704, 0.0, 25.02269], [11.354945, 1.5195, 19.172763], [10.010377, 1.5195, 24.877723], [10.751971, -0.0, 14.277078], [9.367083, 0.0, 19.898589], [8.037438, 0.0, 25.598545], [4.730716, 1.5195, 14.273538], [15.649794, 1.5195, 20.112509], [14.276139, 1.5195, 25.814605], [14.572423, -0.0, 15.283044], [13.174813, 0.0, 20.889335], [11.868301, 0.0, 26.584698], [8.413081, 1.5195, 15.282425], [7.116303, 1.5195, 21.020699], [5.722959, 1.5195, 26.688133], [6.30321, 0.0, 16.118608], [4.992495, 0.0, 21.83418], [15.834203, 0.0, 27.467379], [12.255129, 1.5195, 16.05448], [10.886358, 1.5195, 21.726291], [9.628998, 1.5195, 27.473718], [15.70513, 0.0, 18.569066], [14.319208, -0.0, 24.25742], [9.541213, 1.5195, 18.540053], [8.204944, 1.5195, 24.230091], [12.662107, -0.0, 14.920276], [11.241621, 0.0, 20.568987], [9.926441, -0.0, 26.297915], [6.55263, 1.5195, 14.999371], [5.284078, 1.5195, 20.734701], [16.149519, 1.5195, 26.373485], [6.725905, 0.0, 17.932457], [5.380837, 0.0, 23.638384], [12.642782, 1.5195, 17.830133], [11.276408, 1.5195, 23.511824], [9.416149, -0.0, 15.61411], [8.107005, 0.0, 21.303362], [6.723885, 0.0, 26.926541], [3.33468, 1.5195, 15.510495], [14.16294, 1.5195, 21.224484], [12.828326, 1.5195, 27.00025]]}}, "run_times": ["r²SCAN relaxation of a strained layer in the DFT code, 2 runs (20 atoms): 18 to 33 s each on 16 vCPUs (AMD EPYC).", "r²SCAN bands and permittivity of a strained layer in the DFT code, 2 runs (20 atoms): 69 to 156 s each on 16 vCPUs (AMD EPYC).", "r²SCAN, HSE06, dielectric-dependent hybrid and spin–orbit levels of a strained layer in the DFT code, 2 runs (20 atoms): 55 to 87 s each on 16 vCPUs (AMD EPYC).", "r²SCAN relaxation of the superlattice (100 atoms): 80 s on 16 vCPUs (AMD EPYC)."]}